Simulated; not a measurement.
{"formula": "Ba2VSi2O8", "space_group": "P4bm", "property": "piezoelectric response", "method": {"name": "r²SCAN+U (U = 1 eV on V), from the Berry phases and stresses of strained cells, the Born charges and the vibrations at Γ, at 0 K, with those charges from Berry phases, and with the electronic permittivity in HSE06, in its magnetic order", "program": "dft", "known_error": "In our tests of r²SCAN on three crystals like wurtzite, d₃₃ was 2 to 20% from the measured one, and a soft crystal's coefficients, or those whose electrons' and atoms' parts largely cancel, can be much further off; none of those tests was on a magnet."}, "notes": ["Perturbation theory here doesn't take r²SCAN with spin, so the electronic permittivity, on which k² and g rest in part, is HSE06's. In our tests HSE06's electronic permittivity was 5% below the measured one in MnO, and 7 to 25% below PBEsol+U's in four oxides.", "The coefficients are the independent ones of one domain, in Voigt's notation, with x along a and y in the plane of a and b. e is for a held strain, and d for a free crystal.", "The remaining notes are on the crystal's structure and ground state.", "r²SCAN+U can choose the wrong magnetic order, or give one to a crystal that really has none.", "A U can give moments to a compound with one d electron that really has none, as it does the metal SrVO₃, and VO₂, whose ions really pair."], "caution": "Some of these results are doubtful; see the notes after them.", "values": {"largest_longitudinal_e_C_per_m2": 0.82, "largest_longitudinal_d_pC_per_N": 10.4, "largest_shear_d_pC_per_N": 22.5, "size_of_hydrostatic_d_pC_per_N": 6.1, "largest_longitudinal_g_mV_m_per_N": 112, "largest_thickness_coupling_k2_percent": 6.9, "largest_shear_thickness_coupling_k2_percent": 13.2, "largest_clamped_film_e31f_C_per_m2": 0.54, "largest_harvesting_figure_GPa": 3.0, "e_C_per_m2": {"e15": 0.71, "e31": 0.15, "e33": 0.71}, "d_pC_per_N": {"d15": 22.5, "d31": -0.8, "d33": 7.8}, "elastic_constants_GPa": {"C11": 194, "C12": 91.3, "C13": 49.7, "C33": 102, "C44": 31.7, "C66": 70.5}}, "structure": {"cell": {"a": 8.506, "c": 5.229}, "sites": [["Ba", "4c", 0.1717, 0.6717, 0], ["V", "2a", 0, 0, 0.461], ["Si", "4c", 0.3704, 0.8704, 0.4778], ["O", "2a", 0, 0, 0.7722], ["O", "2b", 0.5, 0, 0.3656], ["O", "4c", 0.3714, 0.8714, 0.7826], ["O", "8d", 0.0775, 0.2055, 0.3456]], "relaxed_in": "r²SCAN+U (U = 1 eV on V)", "starting_structure": "a measured one from the Crystallography Open Database"}, "ground_state": {"method": "r²SCAN+U", "program": "dft", "energy_above_hull_meV_per_atom": 0, "magnetic_order": "antiferromagnetic", "kind_of_order_is_decided_in_this_method": false}, "notes_on_the_results": {"notes": ["The longitudinal e is largest in size along any direction 39° from c, at +0.82 C/m². Of that, +0.06 comes from the electrons with the atoms held, and +0.76 from the atoms' shifts.", "A plate's most nearly longitudinal thickness vibration has a coupling k² of up to 6.9%, with the plate's normal along (x, y, z) = (0.33, 0.00, 0.94). Along it, the static permittivity with the cell held is 8.3, and the stiffness against stretching is 105 GPa. A shear thickness vibration's k² is up to 13.2%, with the normal along any direction normal to c. Its motion is along (x, y, z) = (0.00, 0.00, 1.00) if the normal lies along x, with an e of 0.71 C/m² in size and a stiffness at zero field of 31.7 GPa. The static permittivity along that normal is 11.9.", "In a film that its substrate holds in the plane, the transverse coefficient e₃₁,f, which is the charge on its faces for a stretch in the plane, is up to 0.54 C/m² in size, with the film's normal along any direction 49° from c. With that normal, e₃₁,f is −0.54 C/m² for a stretch along (x, y, z) = (−0.66, 0.00, 0.75) if the normal lies between x and z, against −0.26 for one across that. Of the −0.54, −0.43 comes from the electrons with the atoms held, and −0.11 from the atoms' shifts, to which the vibration at 69 cm⁻¹ (63% Ba and 26% O, by kinetic energy) gives −0.56. The harvesting figure e₃₁,f²/ε is up to 3.0 GPa, with the normal along any direction 44° from c, where e₃₁,f is 0.53 C/m² in size and the film's relative permittivity is 10.7.", "In size, the largest longitudinal d is 10.4 pC/N, along any direction 44° from c. The largest voltage coefficient g of a plate with electrodes on its faces, which is d over the free crystal's permittivity, both along its normal, is 112 mV m/N, along any direction 31° from c. The largest shear coefficient of any cut is 22.5 pC/N in size, with the field along any direction normal to c, and the shear in a plane that contains the field. The hydrostatic coefficient, which is the polarisation that an equal pressure on all sides gives, is 6.1 pC/N in size. For a field along the polar axis, in whichever sense gives the larger result, the least of the three principal strain coefficients is −0.8 pC/N. That is no further from zero than its error of 0.8 pC/N, so its sign isn't settled.", "For comparison, the crystal was relaxed again and calculated wholly in PBEsol, with a U of 2.4 eV on V. Its volume there is 1.1% smaller. That gives a largest longitudinal e of 0.99 C/m² and d of 15.6 pC/N. That relaxation, and any run in PBEsol with phonons or Berry phases, count in this record's times, but not in its values.", "The remaining notes are on the crystal's structure and ground state.", "The magnetic order is undecided, since the lowest states are too close to rank with confidence.", "The gap depends on the order: in r²SCAN+U and on the same k-points, another state, with a net moment of 1.0 μB per formula unit, has a gap that is 0.10 eV narrower."]}, "run_times": {"this_property": ["r²SCAN+U finite-difference Γ-point phonons with their ground state (26 atoms, 54 k-points, spin-polarised): 28 min on 16 vCPUs (AMD EPYC).", "r²SCAN+U single point with Berry-phase polarisation, 33 runs (26 atoms, spin-polarised): from 60 s (45 k-points) to 3.2 min (96 k-points) on 16 vCPUs (AMD EPYC), summing to 72 min.", "HSE06 single point (26 atoms, 12 k-points, spin-polarised): 2.3 min on 16 vCPUs (AMD EPYC).", "HSE06 DFPT permittivity and Born charges with their ground state (26 atoms, 12 k-points, spin-polarised): 12 min on 32 vCPUs (AMD EPYC).", "PBEsol+U single point, 2 runs (26 atoms, 24 k-points, spin-polarised): 19 to 22 s each on 4 vCPUs (AMD EPYC).", "PBEsol+U single point (26 atoms, 90 k-points, spin-polarised): 17 s on 16 vCPUs (AMD EPYC).", "PBEsol+U search for the lowest filling of the orbitals (26 atoms, 8 k-points, spin-polarised, light settings): 9 s on 4 vCPUs (AMD EPYC).", "PBEsol+U relaxation (26 atoms, 24 k-points, spin-polarised, 6 steps): 17 s on 16 vCPUs (AMD EPYC).", "PBEsol+U single point with band energies, 2 runs (26 atoms, 90 k-points, spin-polarised): 23 s (bands at 14 k-points) and 32 s (bands at 43 k-points) on 16 vCPUs (AMD EPYC).", "PBEsol+U DFPT Γ-point phonons, permittivity and Born charges with their ground state (26 atoms, 54 k-points, 96-point k-mesh for the field's response in a reduced basis, spin-polarised): 35 min on 16 vCPUs (AMD EPYC).", "PBEsol+U single point with Berry-phase polarisation, 3 runs (26 atoms, 45 k-points, spin-polarised): 1.8 to 2.6 min each on 4 vCPUs (AMD EPYC), summing to 7.0 min.", "PBEsol+U single point with Berry-phase polarisation, 2 runs (26 atoms, 45 k-points, spin-polarised): 83 to 85 s each on 16 vCPUs (AMD EPYC).", "Together these used 44 vCPU-hours."]}}